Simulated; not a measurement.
{"formula": "Ca2GaSbO6", "space_group": "P2_1/c", "property": "electronic permittivity and Born charges", "method": {"name": "HSE06 perturbation theory, with the ions held, on the structure from r²SCAN", "program": "dft", "known_error": "In our tests of HSE06 on 19 crystals without moments, the electronic permittivity was typically 2% from the measured one, and at worst 35% too low."}, "notes": ["The indices and the reflectance, at normal incidence, hold well below the gap and above the vibrations, and the polarisability is by Clausius and Mossotti's relation. A single permittivity is a mean over directions, and the single index and the reflectance follow from the mean electronic permittivity. The principal indices are listed lowest first, and the birefringence is their spread.", "Tensors have x along a and y in the plane of a and b, and a Born tensor is that of the atom at its site's listed position, with a row for each direction of the field. An element's sites are numbered in the structure's order.", "The structure's stability wasn't tested in HSE06.", "The values leave out spin–orbit coupling.", "The remaining notes are on the crystal's structure and ground state.", "The gap in r²SCAN is typically 20 to 30% too narrow, by our tests."], "caution": "Some of these results are doubtful; see the notes after them.", "values": {"electronic_permittivity": 3.74, "refractive_index": 1.93, "principal_refractive_indices": [1.929, 1.936, 1.937], "birefringence": 0.008, "reflectance_below_the_gap": 0.101, "electronic_polarisability_Å3_per_formula_unit": 13.0, "electronic_permittivity_tensor": [[3.75, 0, 0.01], [0, 3.75, 0], [0.01, 0, 3.73]], "born_charges_e": [{"site": "Ca", "mean": 2.43, "tensor": [[2.47, 0.1, 0.04], [0.14, 2.43, 0.01], [-0.02, 0.05, 2.4]]}, {"site": "Ga", "mean": 3.68, "tensor": [[3.65, 0.23, -0.34], [-0.21, 3.72, 0.02], [0.29, 0.11, 3.68]]}, {"site": "Sb", "mean": 4.68, "tensor": [[4.67, 0.22, 0.34], [-0.16, 4.7, -0.03], [-0.23, -0.07, 4.68]]}, {"site": "O1", "mean": -2.2, "tensor": [[-2.4, 0.56, -0.01], [0.59, -2.41, -0.02], [-0.02, -0.04, -1.81]]}, {"site": "O2", "mean": -2.21, "tensor": [[-2.32, -0.58, -0.06], [-0.58, -2.49, -0.12], [-0.04, -0.09, -1.8]]}, {"site": "O3", "mean": -2.2, "tensor": [[-1.91, 0.05, 0.04], [0.11, -1.74, 0.03], [0.05, 0.03, -2.97]]}]}, "structure": {"cell": {"a": 5.403, "b": 5.51, "c": 9.382, "beta": 124.98}, "sites": [["Ca", "4e", 0.2378, 0.0476, 0.7492], ["Ga", "2a", 0, 0, 0], ["Sb", "2d", 0.5, 0, 0.5], ["O", "4e", 0.1601, 0.2058, 0.4551], ["O", "4e", 0.2505, 0.7072, 0.454], ["O", "4e", 0.3372, 0.0256, 0.25]], "relaxed_in": "r²SCAN", "starting_structure": "a calculated one from the Alexandria database"}, "ground_state": {"method": "r²SCAN", "program": "dft", "energy_above_hull_meV_per_atom": 0, "magnetic_order": "none"}, "notes_on_the_results": {"notes": ["Those differ slightly, which adds to the error of any difference between the runs, and can by itself fail a check.", "The field's k-mesh was a little too coarse. So HSE06's response is corrected by two thirds of the change that r²SCAN shows from that mesh to a converged one, since HSE06's electronic permittivity changed by about that share in our tests. Uncorrected, the mean electronic permittivity is 3.70."]}, "run_times": {"this_property": ["HSE06 single point (20 atoms, 12 k-points): 7 s on 16 vCPUs (AMD EPYC).", "HSE06 DFPT permittivity and Born charges with their ground state (20 atoms, 12 k-points): 3.5 min on 16 vCPUs (AMD EPYC).", "r²SCAN DFPT permittivity and Born charges with their ground state (20 atoms, 12 k-points): 22 s on 16 vCPUs (AMD EPYC).", "r²SCAN DFPT permittivity and Born charges with their ground state (20 atoms, 36 k-points, further k-points of its own for the field's response): 20 s on 16 vCPUs (AMD EPYC).", "Together these used 70 vCPU-minutes."]}}